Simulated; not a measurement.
{"property": "capture of carriers at a defect's level", "host": "α-quartz SiO₂", "formula": "SiO2", "space_group": "P3_221", "defect": "P on a site of Si next to an interstitial H", "symbol": "P_Si–H_i", "level": "(+1/0)", "method": "Every value is calculated by DFT, and not measured, in our plane-wave PAW DFT code. Each is under its method's name: the screened hybrid HSE06; DD-r²SCAN, which is r²SCAN with a share of 1/ε∞ = 0.417 of unscreened exact exchange; the middle-range hybrid HISS; or plain r²SCAN, whose gap is too narrow. The cell has 144 sites, on r²SCAN's lattice, with one mean-value k-point and smooth cutoffs centred on 510 eV (HSE06 and HISS) and 540 eV (DD-r²SCAN and r²SCAN). Each charge's start came from a search of many sites, shapes and spins in r²SCAN and HSE06, on an earlier build. HSE06 relaxed those starts. To find two states that a downhill path joins, one charge's structure is then given the other charge and relaxed. Each method relaxed both states at those spins, and followed each along the line through the minima, with closed shells kept unpolarised. Lower electronic states were searched for at both minima's structures, and not at the other points. The points take a looser SCF tolerance than the default, which moved a test's energy by under 0.2 meV. Where the carrier leaves its orbital on the defect, the difference of the two curves is extended as a straight line. Levels have Kumagai and Oba's correction (Phys. Rev. B 89, 195205), and count from that method's own band edges. The ions beyond the cell are added, as a second vibration that a point charge displaces, to the relaxation energies, Huang–Rhys factors, light, barriers and cross-sections. Cross-sections follow Alkauskas, Yan and Van de Walle (Phys. Rev. B 90, 075202), on each method's anharmonic curves. All take HSE06's electron–phonon coupling with the bands within 26 meV of the edge, uncorrected for the cell's charge, and a point charge's Sommerfeld factor at HSE06's harmonic mean mass. That analysis is by our own code. There is no spin–orbit coupling, dispersion term, vibrational entropy or narrowing of the gap by vibrations.", "lab_check": {"result": "This kind missed most of the marks that were set before it was compared with measurements. Only its levels passed. The figures are HSE06's, mostly for Si, Ge and GaN, and no gate oxide or silicon nitride was checked.", "levels": "Passed in HSE06 and DD-r²SCAN, and missed in the other two. 55 of 57 were found, and missed by 0.13 eV on average (10% of the gap), and by up to 0.67. DD-r²SCAN's missed by 0.13, HISS's by 0.18 and r²SCAN's by 0.28. Differences within a host missed by 0.14 eV, which is 90% of their mean size, though those over 0.2 eV had the right sign in 93% of pairs. The only three in oxides (Ga₂O₃ and ZnO) were all about 0.4 eV too shallow (34 to 71% of their depth). HSE06's gaps of GaN and AlN are 8% too narrow, and the other hybrids' 5 to 16% too wide. Oxides' gaps may be further off.", "relaxation_energies": "Missed. 20 were too large by 0.17 eV on average (53% of the measured mean), as an offset and not a factor, and the other hybrids' were larger still. In GaN about 0.07 eV of that comes from how the measured ones are defined. Changes within a host were good to 28%, and those over 0.1 eV had the right sign in 96% of pairs. Ten phonon energies were 37% too low, largely as they leave out the ions beyond the cell.", "light": "Missed. All 16 energies were too low, by 0.45 eV on average (17%; DD-r²SCAN's missed by 12% and HISS's by 11%) and by up to 1.3 in ZnO, though changes over 0.2 eV within a host all had the right sign. Ten widths in GaN were within 11% on average, but their order was unreliable.", "cross_sections": "Missed badly. 30 of 44 got a value. The 16 that release under three times their relaxation energy were off by a median factor of 10, and by up to 10⁵. The other 14 were off by a median factor of about 6,000, and by up to 10¹⁰ or more, nearly all too low, as were all 7 at attractive centres.", "barriers": "Missed. The cross-sections' own had a value for only 11, which missed by 0.02 eV on average, or as much as their size. Of the 16 classical barriers on the curves, 8 were under 0.1 eV, and the rest were 0.12 to 2.3 eV. So a high barrier or a small cross-section here doesn't show that the real capture is slow."}, "known_error": "A random sample, of 69 levels of 25 defects, was repeated in HSE06 in a cell about twice as large, at one k-point. In gaps over 2 eV the levels moved by 0.3% of the gap on average, the relaxation energies by 1.5% of their mean and the barriers by 5% of theirs. In narrower gaps those were 1.3%, 7% and 27%, the last mostly in a few cases. Cross-sections typically moved under twofold, but at worst by over 10⁵ (in Ge). By the later, fuller set of those repeats, about one in nine distances between the minima, and one in seven Huang–Rhys factors, moved by 10% or more. Searching 26 crossings in all coordinates changed their barriers by about 20% of their mean, and lowered 5 by over 0.1 eV. In a small cell, VASP's HSE06 repeated 172 sums of the two relaxation energies to 0.3% of their mean in the wider gaps, and to 0.5% in the narrower. In one more it ended in another electronic state, and was 55% higher. A barrier that rests on an extended curve is rough. Searching 61 defects again, with three times the random moves, found a lower state at 7 of their 183 stable charges (4%).", "definitions": "Q is the mass-weighted distance along the straight line from the higher charge's minimum (x = 0) to the lower's (x = 1). A charge's relaxation energy is its energy at the other's structure above its own minimum. Its phonon energy is from the cell's curvature along Q about that minimum, and its Huang–Rhys factor counts the phonons in its relaxation. A barrier on the curves is the least classical energy at which the two states meet, with the carrier at its band's edge. Tunnelling or a crossing off the line can make a real activation energy far lower, and a repulsive centre's field adds to it. Marcus's is (released − λ)²/4λ, for the mean relaxation energy λ, where the two are within twofold. A capture is inverted if it releases more than the final charge's relaxation energy. Light's energies are vertical ones, between the level and that band's edge. They're given where they lie in the gap and both charges keep the carrier on the defect, and don't show that it glows. A width is at half height, for a Gaussian. It takes one vibration along the line for all those in the cell, and so is narrower than they would give wherever soft and stiff ones both take part. A cross-section is for direct capture by many phonons alone, into one final structure, and is the coefficient over √(3kT/m), with the density-of-states mass. It leaves out capture through excited or hydrogen-like states, other vibrations, Auger capture and light, so a real one can be far larger. The carrier is taken to be in its band, though many oxides trap holes by themselves. A host's atom between the sites, with an empty site beside it, has sometimes just swung aside by about 1 Å, with its bonds whole. A small v is a vacancy.", "notes_with_values_in_HSE06_unless_they_name_another_method": ["Some of these results are doubtful; see the notes after them."], "band_gap_eV": {"HSE06": 7.82, "DD-r²SCAN": 10.58, "HISS": 8.97, "r²SCAN": 6.61}, "level_above_valence_band_eV": {"HSE06": 2.52, "DD-r²SCAN": 4.4, "HISS": 3.3, "r²SCAN": 1.72}, "distance_between_the_minima_u½Å": {"HSE06": 4.33, "DD-r²SCAN": 4.46, "HISS": 4.47, "r²SCAN": 4.38}, "longest_move_of_an_atom_Å": {"HSE06": 0.79, "DD-r²SCAN": 0.77, "HISS": 0.78, "r²SCAN": 0.78}, "part_of_each_relaxation_energy_from_ions_beyond_the_cell_eV": 0.33, "states": [{"charge": 1, "net_spin_μB": 1, "structure_in_HSE06": "One P lies on a 4-fold site of Si, with 4 O at 1.52 to 1.53 Å. One H lies between the sites, with 8 O at 2.29 to 2.68 Å, 1 Si at 2.43 Å and 1 P at 2.50 Å. Those two atoms are 2.50 Å apart.", "relaxation_is_a_rough_one_from_an_extended_curve_in": "r²SCAN", "relaxation_energy_eV": {"HSE06": 2.62, "DD-r²SCAN": 3.19, "HISS": 3.09, "r²SCAN": 2.36}, "phonon_energy_meV": {"HSE06": 38, "DD-r²SCAN": 39, "HISS": 39, "r²SCAN": 37}, "Huang_Rhys_factor": {"HSE06": 63.0, "DD-r²SCAN": 76.0, "HISS": 74.0, "r²SCAN": 57.0}}, {"charge": 0, "net_spin_μB": 0, "structure_in_HSE06": "One P lies 0.40 Å from a 4-fold site of Si, with 1 H at 1.40 Å and 4 O at 1.59 to 1.66 Å. One H lies between the sites, with 1 P at 1.40 Å and 5 O at 2.06 to 2.42 Å. Those two atoms are 1.40 Å apart.", "relaxation_energy_eV": {"HSE06": 3.9, "DD-r²SCAN": 3.93, "HISS": 3.99, "r²SCAN": 3.81}, "phonon_energy_meV": {"HSE06": 88, "DD-r²SCAN": 87, "HISS": 87, "r²SCAN": 87}, "Huang_Rhys_factor": {"HSE06": 43.0, "DD-r²SCAN": 44.0, "HISS": 45.0, "r²SCAN": 43.0}}], "electron_capture": {"reaction": "P_Si–H_i(+1) + e⁻ → P_Si–H_i(0)", "centre": "attractive", "energy_released_eV": {"HSE06": 5.3, "DD-r²SCAN": 6.18, "HISS": 5.67, "r²SCAN": 4.89}, "barrier_on_the_curves_eV": {"HSE06": "not found, as the level stops moving", "DD-r²SCAN": "not found, as the level stops moving", "HISS": "not found, as the level stops moving", "r²SCAN": "not found, as the level stops moving"}, "Marcus's_barrier_eV": {"HSE06": 0.32, "DD-r²SCAN": 0.48, "HISS": 0.32, "r²SCAN": 0.26}, "emitted_light_eV": {"HSE06": 1.41, "DD-r²SCAN": 2.25, "HISS": 1.68, "r²SCAN": 1.08}, "its_width_at_0_K_eV": {"HSE06": 0.57, "DD-r²SCAN": 0.57, "HISS": 0.57, "r²SCAN": 0.55}, "absorbed_light_that_frees_the_carrier_eV": {"DD-r²SCAN": 9.37, "HISS": 8.76}, "no_cross_section": "The curves give none."}, "hole_capture": {"reaction": "P_Si–H_i(0) + h⁺ → P_Si–H_i(+1)", "centre": "neutral", "energy_released_eV": {"HSE06": 2.52, "DD-r²SCAN": 4.4, "HISS": 3.3, "r²SCAN": 1.72}, "barrier_rests_on_an_extended_curve_in": "HSE06, DD-r²SCAN, HISS and r²SCAN", "barrier_on_the_curves_eV": {"HSE06": 0.01, "HISS": 0.01}, "Marcus's_barrier_eV": {"HSE06": 0.04, "DD-r²SCAN": 0.05, "HISS": 0.0, "r²SCAN": 0.15}, "emitted_light_eV": {"DD-r²SCAN": 1.21, "HISS": 0.21}, "its_width_at_0_K_eV": {"DD-r²SCAN": 0.77}, "absorbed_light_that_frees_the_carrier_eV": {"HSE06": 6.42, "DD-r²SCAN": 8.33, "HISS": 7.29, "r²SCAN": 5.53}, "direct_multiphonon_cross_section_at_300_K_cm²": {"HSE06": 1.6e-15, "DD-r²SCAN": 1.2e-17, "HISS": 1.6e-15, "r²SCAN": 1.4e-16}, "its_range_among_the_hybrids_in_decades": 2.1, "in_HSE06": {"coupling_eV_per_u½Å": 0.0052, "coupling_taken_at": "P_Si–H_i(+1)", "Sommerfeld_factor_at_300_K": 1.0, "coefficient_at_300_K_cm³_per_s": 8.8e-09, "cross_section_cm²": {"150 K": 2.3e-15, "450 K": 1.2e-15}, "its_activation_energy_near_300_K_eV": -0.02}}, "agreement_between_methods": {"the_level_lies": {"in the gap's lower half": "HSE06, DD-r²SCAN, HISS and r²SCAN"}, "the_electron's_capture_is": {"inverted": "HSE06, DD-r²SCAN, HISS and r²SCAN"}, "the_hole's_capture_is": {"not inverted": "HSE06 and r²SCAN", "inverted": "DD-r²SCAN and HISS"}, "range_of_λ_among_the_hybrids_as_percent_of_its_mean": 9}, "atoms_in_HSE06": {"orbital_that_takes_the_carrier": "By Löwdin's projections at x = 0.43 and one k-point, which can make like atoms differ, it has 65% on H1 (mostly s), 9% on P1 (mostly p), 6% on O4 (mostly p) and 5% on O3 (mostly p), and 0% on the half of the atoms that is furthest from the defect.", "bonds_and_near_distances_that_change_most_Å_from_+1_to_0": ["P1–H1 2.504 → 1.402", "O2–P1 1.524 → 1.659", "O4–P1 1.530 → 1.619", "O1–P1 1.522 → 1.602", "O2–Si1 1.677 → 1.610", "Si2–O3 1.668 → 1.601"], "columns": "atom | place at x = 0, in Å from the defect's middle | move to x = 1, in Å | moments at x = 0 and 1, in μB | Bader charges likewise", "nearest_atoms": ["P1 | -0.20 1.14 -0.48 | 0.12 -0.32 0.13 | 0.04 0.00 | 3.96 3.75", "H1 | 0.20 -1.14 0.48 | 0.10 0.72 -0.31 | 0.63 0.00 | 0.02 -0.60", "O1 | 1.14 1.36 0.21 | 0.08 0.17 0.05 | 0.01 0.00 | -1.63 -1.62", "O2 | -0.62 2.46 -1.11 | 0.03 -0.20 0.12 | 0.00 0.00 | -1.63 -1.62", "O3 | -1.24 0.71 0.56 | -0.09 0.03 0.08 | 0.03 0.00 | -1.64 -1.64", "O4 | -0.09 0.09 -1.59 | 0.05 0.09 -0.25 | 0.03 0.00 | -1.63 -1.62", "Si1 | -1.61 3.15 -2.27 | 0.13 -0.16 0.16 | 0.00 0.00 | 3.35 3.35", "Si2 | -2.70 0.94 1.31 | -0.05 0.05 0.01 | 0.00 0.00 | 3.35 3.35"]}, "curves_in_HSE06": {"columns": "x | Q in u½Å | the cell's energy in eV above its own minimum, of P_Si–H_i(+1) | of P_Si–H_i(0). Brackets mark a point that the curve leaves out, as one charge's electrons are changing their state there or before it, and a dash one that wasn't obtained.", "points": ["-0.81 | -3.49 | 2.612 | 6.834", "-0.60 | -2.61 | 1.412 | 5.596", "-0.41 | -1.76 | 0.616 | 4.712", "-0.22 | -0.94 | 0.167 | 4.100", "0.00 | 0.00 | 0.000 | 3.564", "0.14 | 0.62 | 0.063 | 3.200", "0.29 | 1.24 | 0.232 | 2.750", "0.43 | 1.85 | 0.478 | 2.185", "0.57 | 2.47 | 0.781 | 1.525", "0.71 | 3.09 | 1.148 | 0.841", "0.86 | 3.71 | 1.626 | 0.261", "1.00 | 4.33 | (2.287) | 0.000", "1.11 | 4.81 | (2.889) | 0.235", "1.17 | 5.07 | – | 0.631", "1.25 | 5.39 | – | 1.442", "1.31 | 5.68 | – | 2.652"]}, "host_crystal": {"primitive_cell_Å": ["4.9192 0.0000 0.0000", "-2.4596 4.2602 0.0000", "0.0000 0.0000 5.4160"], "supercell_matrix": [[-2, 1, 0], [-2, -3, 0], [2, 1, 2]], "nearest_image_Å": 13, "means_over_directions_in_r²SCAN": {"optical_permittivity": 2.4, "static_permittivity": 4.5, "mean_longitudinal_optical_phonon_meV": 124}, "masses_of_one_band_and_valley_in_HSE06": {"electron": {"density_of_states": 0.49, "harmonic_mean": 0.49}, "hole": {"density_of_states": 4.2, "harmonic_mean": 3.0}}}, "notes_on_the_results": {"notes_with_values_in_HSE06_unless_they_name_another_method": ["This P_Si–H_i(+1) lies 0.10 eV above the lowest that was found at that charge, and so is metastable. The level between the two charges' lowest states is at 2.62 eV from the valence band's edge.", "P_Si–H_i(+1) is never the lowest charge (a negative U), by at least 0.61 eV: +2 and 0 are equal at 3.23 eV from the valence band's edge.", "In HSE06, DD-r²SCAN, HISS and r²SCAN the level stops moving along the line before it reaches the conduction band. An excited state, which an extended curve may follow, or other motions could still take it there, so this doesn't show that electrons are captured slowly.", "In HSE06 the carrier changes its orbital on the defect between the minima. The curves keep to one orbital, so barriers beyond that change are less sure.", "In HSE06, DD-r²SCAN, HISS and r²SCAN an atom moves by over 0.6 Å, so one straight vibration describes the change only roughly.", "A level that involves a strongly relaxed state can depend on the cell. "]}, "run_times": ["HSE06 relaxation and search for lower electronic states in our DFT code, 4 runs (145 atoms): 17 to 27 s each on one H100.", "HSE06 in our DFT code: both charges' relaxations, the points of both curves, and the searches for lower electronic states (145 atoms): 131 s on one H100.", "HSE06 relaxation of the perfect supercell, and band edges in the primitive cell, in our DFT code (144 atoms): 15 s on one H200.", "HSE06 electron–phonon couplings with the band edges in our DFT code (145 atoms): 116 s on one H100.", "DD-r²SCAN in our DFT code: both charges' relaxations, the points of both curves, and the searches for lower electronic states (145 atoms): 195 s on one H100.", "DD-r²SCAN relaxation of the perfect supercell, and band edges in the primitive cell, in our DFT code (144 atoms): 14 s on one H200.", "HISS in our DFT code: both charges' relaxations, the points of both curves, and the searches for lower electronic states (145 atoms): 174 s on one H100.", "HISS relaxation of the perfect supercell, and band edges in the primitive cell, in our DFT code (144 atoms): 24 s on one H200.", "r²SCAN in our DFT code: both charges' relaxations, the points of both curves, and the searches for lower electronic states (145 atoms): 625 s on 32 vCPUs (AMD EPYC 9755).", "r²SCAN relaxation of the perfect supercell, and band edges in the primitive cell, in our DFT code (144 atoms): 10 s on 32 vCPUs (AMD EPYC)."]}